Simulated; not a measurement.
{"formula": "Li3Sc2US6", "space_group": "C2/m", "property": "band gap", "method": {"name": "HSE06, without phonons or spin–orbit coupling", "program": "dft", "known_error": "We have no test on such magnets, and in our tests on four magnetic dioxides of actinides HSE06 missed the measured gap by 0.3 eV on average."}, "notes": ["The least direct gap is taken within one spin.", "HSE06 with spin–orbit coupling isn't set up here for magnets.", "Spin–orbit coupling, which is left out, splits a partly filled f shell, and may change this gap markedly.", "Coordinates of k are in the reciprocal axes of the conventional cell.", "The remaining notes are on the crystal's structure and ground state.", "A partly filled 5f shell has several states in r²SCAN, and a calculation can end in one that is up to 0.1 eV per atom above the lowest, with another gap and another ranking of the magnetic orders.", "The ground state's moments on uranium are the spins alone, without the orbital moments that spin–orbit coupling brings. The real moments on uranium, and their order, may be quite different, or they may vanish.", "r²SCAN puts the filled 5f levels of uranium too high and the empty ones too low, which can close a gap, and then makes its magnetic order unreliable.", "r²SCAN can give a metal moments that are too large, or that the real one lacks, and can choose the wrong order."], "caution": "The crystal's structure or ground state is in some doubt; see the notes after the results.", "structure": {"cell": {"a": 6.575, "b": 11.399, "c": 6.519, "beta": 109.56}, "sites": [["Li", "2a", 0, 0, 0], ["Li", "4g", 0, 0.3287, 0], ["Sc", "4h", 0, 0.1665, 0.5], ["U", "2d", 0, 0.5, 0.5], ["S", "4i", 0.2307, 0, 0.7467], ["S", "8j", 0.2434, 0.1756, 0.2561]], "relaxed_in": "r²SCAN", "starting_structure": "a calculated one from the Alexandria database"}, "values": {"band_gap_eV": 0.61, "gap_type": "indirect, but nearly direct", "valence_top_at": "zone-boundary point k = (0, 1, 0.5)", "conduction_bottom_at": "zone-boundary point k = (0, 1, 0)", "least_direct_gap_eV": 0.62, "least_direct_gap_at": "zone-boundary point k = (0, 1, 0)", "band_gap_with_spin_orbit_eV": null}, "ground_state": {"method": "r²SCAN", "program": "dft", "energy_above_hull_meV_per_atom": 33, "band_gap_eV": 0.0, "band_gap_with_spin_orbit_eV": 0.0, "magnetic_order": "ferromagnetic", "kind_of_order_is_decided_in_this_method": false}, "notes_on_the_results": {"notes": ["Both edges belong to the majority spin.", "The structure was relaxed as a metal's, since r²SCAN leaves it no gap.", "The remaining notes are on the crystal's structure and ground state.", "The magnetic order is undecided, since the lowest states are too close to rank with confidence.", "The ground state's bands, in r²SCAN, touch or overlap only slightly, and that functional can close a real gap."]}, "run_times": {"this_property": ["HSE06 single point with band energies, 3 runs (12 atoms, 4×4×4 k-mesh, spin-polarised): from 4.7 min (bands at 5 k-points) to 7.5 min (bands at 4 k-points) on 16 vCPUs (Intel Xeon), summing to 18 min.", "PBEsol+U single point, 2 runs (12 atoms, 18 k-points, spin-polarised): 6 s to 1.8 min each on 4 vCPUs (Intel Xeon).", "PBEsol+U search for the lowest filling of the orbitals (12 atoms, 18 k-points, spin-polarised, light settings): 32 s on 4 vCPUs (Intel Xeon).", "Together these used 4.9 vCPU-hours."]}}